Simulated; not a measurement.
{"material": "amorphous Ti₇₈Hf₂₂ oxide", "nominal_atomic_percent": {"Hf": 7.33, "O": 66.67, "Ti": 26.0}, "how_its_cells_were_made": "The learned potential PET-MAD-S 1.6 cooled 6 melts of about 100 atoms (starting temperature 2900 to 3300 K) at 65 to 72 K/ps, with its pressure corrected to DFT's, to 45% of their starting temperature, and then to 300 K in a few ps. VASP, in r²SCAN+rVV10 without spin, then relaxed each glass's atoms and volume at 0 K. Springs kept the hot anions from pairing. So fast a quench leaves more disorder than a real glass has, and the composition may really crystallise or unmix.", "cells": 6, "density": {"method": "The volume that VASP's r²SCAN+rVV10 gave after the learned potential's quench.", "known_error": "It was 4% from the measured density (root mean square) in 45 oxide glasses and dense films.", "g_per_cm3": 5.29}, "thermal_conductivity": {"method": "Calculated by the harmonic theory of Allen and Feldman, in r²SCAN+rVV10 without spin, by our plane-wave PAW DFT code. That relaxed each cell's atoms again at its volume, to 0.003 eV/Å, and found its force constants by perturbation theory, at 500 eV and Γ. They were interpolated to 4×4×4 wavevectors, with the long-ranged forces of the Born charges. A mode's diffusivity sums its couplings to the others by the heat flux, and we gave that sum's delta function a Gaussian's standard deviation of 1.2 to 1.3 meV, which is four spacings of the lower half of the modes. The modes have Bose–Einstein statistics, and the structure is frozen at every temperature. Anharmonicity, the long free paths of sound waves, any electrons' heat and a film's interfaces are left out.", "known_error": "It usually reads low, and it failed its check on films. For about 55 bulk oxide glasses at room temperature, it gave a median 0.8 of the measured value, and 0.65 to 1.1 for eight in ten. About a quarter of those were measured as diffusivities, which we multiplied by our own heat capacities. For 19 oxide and nitride films the median was 0.8 too, but that range was 0.5 to 1.6, and it predicted the changes between one laboratory's films no better than assuming none. In–Zn and In–Ga–Zn oxides read 0.45 to 0.75, and no oxide of Hf or Zr could be checked. Other temperatures are nearly unchecked, and the cold values can be much lower still, as Si₃N₄'s was at 100 K.", "numerical_tests": "In tests on three to fourteen oxide cells each, other k-points, a higher cutoff or HSE06 moved the value at 300 K by under 2%. Twice the atoms moved Al₂O₃'s by 2%, and SiO₂'s by −1 ± 8%. VASP's force constants, with our own sum, agreed within 3% in two cells.", "cautions": ["Some of these results are doubtful; see the notes after them."], "at_300_k_w_per_m_k": 1.07, "its_standard_error_over_the_cells": 0.02, "by_cell_at_300_k_w_per_m_k": {"1": 1.14, "2": 1.05, "3": 1.03, "4": 1.11, "5": 1.07, "6": 1.03}, "thermal_diffusivity_at_300_k_mm2_per_s": 0.402, "by_temperature_w_per_m_k": {"100 K": 0.454, "150 K": 0.683, "200 K": 0.855, "250 K": 0.981, "300 K": 1.07, "400 K": 1.19, "500 K": 1.25, "600 K": 1.29}, "notes_on_the_results": {"cautions": ["In cell 4, some interpolated modes away from Γ are imaginary, and are left out."]}}, "minimum_thermal_conductivity": {"method": "Cahill and Pohl's formula, for comparison, with the speeds of sound from Voigt's averages of VASP's r²SCAN+rVV10 elastic constants. For those a learned potential proposed how the ions follow a strain.", "known_error": "For about 75 oxides and nitrides, the value at 300 K was a median 1.0 times the measured one, and 0.7 to 1.6 for eight in ten. Such cells' Young's moduli average about a fifth under the measured ones, so the speeds are probably a tenth low.", "longitudinal_and_transverse_speeds_km_per_s": [5.88, 3.05], "at_300_k_w_per_m_k": 1.1, "at_high_temperature_w_per_m_k": 1.3}, "thermodynamics": {"method": "Our harmonic sums over the same r²SCAN+rVV10 modes of our DFT code, at constant volume.", "known_error": "They weren't checked against measurements. They leave out anharmonicity, expansion, the glass transition and the configurational entropy.", "heat_capacity_j_per_g_k": {"100 K": 0.182, "150 K": 0.295, "200 K": 0.385, "250 K": 0.453, "300 K": 0.504, "400 K": 0.569, "500 K": 0.606, "600 K": 0.629}, "vibrational_entropy_at_300_k_j_per_k_and_mole_of_atoms": 17.5, "zero_point_energy_mev_per_atom": 73.6}, "vibrations": {"method": "Our sums over the same harmonic r²SCAN+rVV10 modes and Allen–Feldman diffusivities of our DFT code, with the cells pooled. A participation ratio is 1 where all atoms share a mode's energy equally.", "known_error": "They weren't checked against measurements. In four cells of various glasses, VASP's wavenumbers agreed within about 5 cm⁻¹ (root mean square). So small a cell describes the lowest band poorly, and overstates a localised mode's participation ratio.", "columns": ["per cent of the modes", "their mean diffusivity in mm²/s", "per cent of the conductivity at 300 K", "their mean participation ratio at Γ", "per cent of the infrared intensity at Γ, by the Born charges of every cell"], "by_wavenumber_per_cm": {"0 to 50": [1.0, 1.178, 3.9, 0.12, 0.1], "50 to 100": [5.0, 0.555, 9.3, 0.18, 0.6], "100 to 150": [7.4, 0.448, 10.9, 0.29, 1.6], "150 to 200": [7.8, 0.433, 10.8, 0.43, 3.7], "200 to 250": [8.7, 0.424, 11.4, 0.45, 6.2], "250 to 300": [8.6, 0.416, 10.6, 0.46, 9.4], "300 to 350": [8.1, 0.392, 8.9, 0.46, 10.3], "350 to 400": [7.8, 0.366, 7.5, 0.44, 11.6], "400 to 450": [7.7, 0.35, 6.5, 0.44, 10.5], "450 to 500": [7.3, 0.332, 5.5, 0.42, 10.9], "500 to 550": [6.8, 0.311, 4.4, 0.38, 9.4], "550 to 600": [5.6, 0.298, 3.1, 0.35, 7.6], "600 to 650": [4.6, 0.277, 2.2, 0.33, 7.0], "650 to 700": [2.9, 0.282, 1.3, 0.3, 2.9], "700 to 750": [2.8, 0.334, 1.3, 0.32, 2.1], "750 to 800": [3.0, 0.351, 1.3, 0.27, 2.2], "800 to 850": [2.7, 0.278, 0.8, 0.21, 1.6], "850 to 900": [1.5, 0.256, 0.4, 0.14, 1.5], "900 to 950": [0.7, 0.221, 0.1, 0.07, 0.9], "950 to 1000": [0.1, 0.177, 0.0, null, 0.0]}}, "dielectric_response": {"method": "Perturbation theory in r²SCAN+rVV10 by our DFT code, on a shifted 2×2×2 mesh, with the ions' part from the harmonic modes at Γ. One soft mode can dominate that part in a cell, so these are medians over every cell.", "known_error": "These weren't themselves checked against measurements. In 356 oxide cells both constants were a median 2% above those of a method in VASP, whose static constant erred by about 25% against measured oxides. That one was 1.6 to 1.8 times too high for five of nine films with much La or Zr, and only 0.4 to 0.6 of the four highest measured constants, those of Nb₂O₅, SrTa₂O₆, LaLuO₃ and a bismuth borate.", "electronic_dielectric_constant": 5.38, "static_dielectric_constant": 29.1, "mean_born_charges_e": {"Hf": 5.43, "O": -2.64, "Ti": 5.2}}, "run_times": ["r²SCAN+rVV10 relaxation, perturbation theory with a field and Allen–Feldman sums in our DFT code, 6 runs (99 to 102 atoms): 525 to 671 s each on 16 vCPUs (AMD EPYC)."]}